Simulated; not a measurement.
{"formula": "RbNaSeO3", "space_group": "P-3m1", "property": "relaxed structure and formation energy", "method": {"name": "r²SCAN", "program": "dft", "known_error": "On oxides and halides in our tests, it missed measured formation enthalpies by 0.07 eV per atom and volumes by 1% on average. Its competing phases and elements may have used any of our builds. Put on one zero, their energies agreed within 0.13 meV per atom in nine of ten, but about one magnetic run in fifty ended in another state."}, "notes": ["A learned potential took the relaxation's first steps, and DFT finished it. No distortion of lower symmetry was looked for, except any that an order of spins or orbitals brings, so the crystal may be unstable against one.", "The hull is built from a list of measured and predicted phases of these elements, in the same method. Most of those were relaxed by a learned potential and then loosely by DFT, which in a few left the potential's cell as it was.", "A label such as Na1 counts that element's sites, in the structure's order.", "The formation energy is relative to bcc Rb, bcc Na, trigonal Se and O₂ molecules.", "Our list of phases has no other structure of this formula, so none was compared.", "The gap in r²SCAN is typically 20 to 30% too narrow, by our tests."], "structure": {"cell": {"a": 5.862, "c": 6.739}, "sites": [["Rb", "2d", "1/3", "2/3", 0.1475], ["Na", "1a", 0, 0, 0], ["Na", "1b", 0, 0, 0.5], ["Se", "2d", "1/3", "2/3", 0.652], ["O", "6i", 0.1812, 0.8188, 0.7577]], "relaxed_in": "r²SCAN", "before_relaxation": {"source": "a calculated one, made by putting other elements into a structure from the Materials Project or the Crystallography Open Database and relaxing it with the learned potential PET-OMat", "space_group": "P-3m1", "cell": {"a": 5.991, "c": 6.858}, "sites": [["Rb", "2d", "1/3", "2/3", 0.1499], ["Na", "1a", 0, 0, 0], ["Na", "1b", 0, 0, 0.5], ["Se", "2d", "1/3", "2/3", 0.6544], ["O", "6i", 0.1815, 0.8185, 0.7583]]}}, "values": {"formation_energy_eV_per_atom": -1.576, "energy_above_hull_meV_per_atom": 2, "cohesive_energy_eV_per_atom": 3.72, "band_gap_eV": 4.63, "gap_is_direct": false, "least_direct_gap_eV": 4.88, "density_g_per_cm3": 3.9, "volume_Å3_per_atom": 16.71, "magnetic_order": "none", "dimensions_of_bonding": 3, "is_polar": false, "nearest_neighbours_Å": {"Se–O": 1.7, "Na–O": 2.46, "Rb–O": 3.0}, "neighbours": {"Rb": "9 O (6 at 3.00 and 3 at 3.05 Å) and 2 Se at 3.34 and 3.40 Å [3 more Se at 3.64 Å]", "Na1": "6 O at 2.46 Å [NaO₆ octahedron, angles 81 to 99°]", "Na2": "6 O at 2.53 Å [NaO₆ octahedron, angles 78 to 102°]", "Se": "3 O at 1.70 Å and 2 Rb at 3.34 and 3.40 Å", "O": "1 Se at 1.70 Å, 2 Na at 2.46 and 2.53 Å and 3 Rb (2 at 3.00 and 1 at 3.05 Å)"}, "shortest_distances_of_other_pairs_Å": {"Na–Na": 3.37, "Rb–Na": 3.53, "Rb–Rb": 3.93}, "lowest_mixture_of_other_formulas": [{"formula": "Rb3Na(SeO3)2", "space_group": "P-3m1", "share_of_atoms": 0.667, "formation_energy_eV_per_atom": -1.581, "structure_is_from": "Alexandria"}, {"formula": "Na2SeO3", "space_group": "P2_1/c", "share_of_atoms": 0.333, "formation_energy_eV_per_atom": -1.573, "structure_is_from": "the Materials Project"}], "energy_above_that_mixture_meV_per_atom": 2}, "notes_on_the_results": {"notes": ["Through its 6 O, each Na shares faces with 2 Na, and corners with 6 Se. Through its 3 O, Se shares corners with 6 Na. That count leaves out Rb.", "The relaxed crystal is itself among the listed phases, one built by analogy with a form of RbKSeO₃.", "No moments survive from a start with parallel spins.", "The band gap is indirect, from a point near k = (0.17, 0.17, 0.5) to K. The least direct gap lies at K. Here k is in the reciprocal axes of the conventional cell."]}, "run_times": {"relaxation_and_ground_state": ["The learned potential PET-MAD, first guess at the structure, which DFT may not use (12 atoms): 12 s on 4 vCPUs (Intel Xeon).", "r²SCAN single point, 2 runs (12 atoms): 10 s (4×4×4 k-mesh, spin-polarised) and 14 s (243 k-points) on 4 vCPUs (AMD EPYC).", "r²SCAN relaxation (12 atoms, 4×4×4 k-mesh, 5 steps): 10 s on 4 vCPUs (AMD EPYC).", "r²SCAN single point with band energies, 4 runs (12 atoms, 4×4×4 k-mesh): from 9 s (bands at 26 k-points) to 11 s (bands at 40 k-points) on 4 vCPUs (AMD EPYC), summing to 38 s.", "Together these used 5.6 vCPU-minutes."]}}